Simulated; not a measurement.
{"formula": "Mn2RhAu6", "space_group": "C2/m", "property": "plasma frequency and Fermi velocity", "method": {"name": "r²SCAN", "program": "The DFT code and BoltzTraP2 26.3.1", "known_error": "In our tests on 28 metals, its plasma frequencies missed the measured ones by 13% in the median and were mostly too high, most of all in the magnets Fe and FeSn, at 1.7 and 2.6 times the measured."}, "notes": ["BoltzTraP2 interpolated the bands from 4129 irreducible k-points. The sums over the Fermi surface are at 300 K, without spin–orbit coupling. The plasma frequency is Drude's, unscreened. All electrons are taken to have one mean free path λ, which isn't calculated. Correlations that make electrons heavier are left out.", "These are the figures of the magnetic order that is given, and can change much with that order.", "The remaining notes are on the crystal's structure and ground state.", "r²SCAN can give a metal moments that are too large, or that the real one lacks, and can choose the wrong order."], "values": {"plasma_frequency_eV": 3.92, "rms_fermi_velocity_1e5_m_per_s": 5.95, "resistivity_times_mean_free_path_1e-16_ohm_m2": 19.9, "lowest_plasma_frequency_eV": 3.56, "highest_plasma_frequency_eV": 4.42, "resistivity_times_mean_free_path_along_best_axis_1e-16_ohm_m2": 15.9, "resistivity_times_mean_free_path_along_worst_axis_1e-16_ohm_m2": 23.6}, "structure": {"cell": {"a": 12.483, "b": 3.905, "c": 6.446, "beta": 108.5}, "sites": [["Mn", "4i", 0.4467, 0, 0.6869], ["Rh", "2a", 0, 0, 0], ["Au", "4i", 0.1038, 0, 0.6631], ["Au", "4i", 0.216, 0, 0.3352], ["Au", "4i", 0.3367, 0, -0.0002]], "relaxed_in": "r²SCAN", "starting_structure": "a calculated one from the Alexandria database"}, "ground_state": {"method": "r²SCAN", "program": "dft", "energy_above_hull_meV_per_atom": 12, "magnetic_order": "antiferromagnetic"}, "notes_on_the_results": {"notes": ["The plasma frequency is 4.42 eV at 2° from the normal to the bc plane, 3.74 at 2° from c and 3.56 along b, with a root mean square of 3.92. On their own k-mesh, these sums have 0.28 states per eV and atom at the Fermi level.", "The resistivity times λ is 15.9 × 10⁻¹⁶ Ω m² at 5° from the normal to the bc plane, 22.0 at 5° from c and 23.6 along b, with a harmonic mean of 19.9."]}, "run_times": {"this_property": ["r²SCAN single point with band energies, 24 runs (18 atoms, 320 k-points, spin-polarised): from 53 s (bands at 69 k-points) to 2.5 min (bands at 320 k-points) on 16 vCPUs (AMD EPYC), summing to 38 min.", "BoltzTraP2, band interpolation and Boltzmann transport, 4 runs (18 atoms, 14 bands): from 5 s (69 irreducible k-points) to 15 s (1,411 irreducible k-points) on 4 vCPUs, summing to 39 s.", "BoltzTraP2, band interpolation and Boltzmann transport (18 atoms, 14 bands, 4,129 irreducible k-points): 49 s on 32 vCPUs (Intel Xeon).", "Together these used 11 vCPU-hours."]}}